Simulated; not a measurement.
{"formula": "NaScIn2F6", "space_group": "R3m", "property": "refractive index and optical absorption", "method": {"name": "r²SCAN by independent particles, moved to HSE06's gap, without excitons, local fields, phonons or spin–orbit coupling", "program": "dft", "known_error": "In our tests on 54 crystals with direct gaps over 1.2 eV, it missed the refractive index measured below the gap by 3% on average, while Abbe numbers were about a quarter too high, and absorption near the edge was often only half the measured."}, "notes": ["The onsets rest on HSE06's gap, which is too narrow in such halides, and leave out excitons, which lower a real edge and so take back part of that error. In our tests on five, that gap lay from 1.5 eV under the measured edge of absorption to 0.3 above it.", "Coordinates of k are in the reciprocal axes of the conventional cell.", "The remaining notes are on the crystal's structure and ground state.", "The gap of a halide in r²SCAN is typically 25 to 35% too narrow, by our tests."], "structure": {"cell": {"a": 6.123, "c": 14.894}, "sites": [["Na", "3a", 0, 0, 0], ["Sc", "3a", 0, 0, 0.4951], ["In", "3a", 0, 0, 0.2701], ["In", "3a", 0, 0, 0.7691], ["F", "9b", 0.165, 0.835, 0.5622], ["F", "9b", 0.1868, 0.8132, 0.0727]], "relaxed_in": "r²SCAN", "starting_structure": "a calculated one from the Alexandria database"}, "values": {"refractive_index_at_long_wavelengths": 1.8, "electronic_permittivity": 3.23, "refractive_index_at_589_nm": 1.86, "refractive_index_at_589_nm_by_polarisation": {"across c": 1.86, "along c": 1.85}, "birefringence_at_long_wavelengths": 0.002, "birefringence_at_589_nm": 0.004, "abbe_number": 19, "onset_of_direct_absorption_at_1_per_μm_eV": 4.36, "onset_above_band_gap_eV": 0.25, "onset_of_direct_absorption_at_10_per_μm_eV": 4.45, "direct_absorption_at_589_nm_per_μm": 0, "efficiency_of_an_ideal_solar_cell_0.5_μm_thick_by_direct_absorption_percent": 0.0}, "ground_state": {"method": "r²SCAN", "program": "dft", "energy_above_hull_meV_per_atom": 60, "magnetic_order": "none"}, "notes_on_the_results": {"notes": ["Every transition is moved up by 0.57 eV, which makes the least direct gap 4.11 eV, as in HSE06. That is also its band gap.", "The transition across r²SCAN's least direct gap, at the zone-boundary point k = (0, 0.5, 1), is weak: its Kane energy 2|p|²/m is 0.07 eV, as a mean over polarisations (0.09 across c and 0.01 along c). The first transition at that point whose mean Kane energy is 1 eV or more lies 0.28 eV higher.", "The polarisations' onsets lie close together: their spread, from where one reaches 1 per μm to where all do, is 0.01 eV.", "Up to 11 eV, the mean ε₂, smoothed by 0.1 eV, has peaks of 4.9 at 5.3 eV and 4.0 at 8.9 eV.", "The remaining notes are on the crystal's structure and ground state.", "The crystal's relaxation began in space group R3 with 10 atoms in the primitive cell, and ended within 0.03 Å of the higher symmetry of space group R3m."]}, "run_times": {"this_property": ["HSE06 single point with band energies (10 atoms, 3×3×3 k-mesh, bands at 3 k-points): 21 s on 16 vCPUs (Intel Xeon).", "r²SCAN single point with independent-particle optics (10 atoms, 5×5×5 k-mesh, 83 bands, k·p interpolation between the k-points): 47 s on 4 vCPUs (Intel Xeon).", "r²SCAN single point with independent-particle optics (10 atoms, 5×5×5 k-mesh, 1 k-point for the optics, 24 empty bands): 23 s on 4 vCPUs (Intel Xeon).", "Together these used 10 vCPU-minutes."]}}